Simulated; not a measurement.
{"stack_from_the_bottom_up": "WSi2(110) | 7 atomic planes of Ta-terminated rock-salt TaN(111) | WSi2(110)", "subject": "The electrical resistance and the adhesion of a thin crystalline layer between two conductors, as at the floor of a via in a chip's wiring.", "series": ["Conductors on both sides of 7 atomic planes of Ta-terminated rock-salt TaN(111) (what changes is the conductor, and with it the match of the lattices)", "Liners between two crystals of WSi2(110) (what changes is the liner, which is one sheet, a film of about 1 nm, or a few such films)"], "method": {"structure": "Plane-wave PAW r²SCAN in our DFT code, at 0 K, with a smooth cutoff centred on 510 eV and no spin–orbit coupling. The slab has 139 atoms and 55 Å², with vacuum beyond it and a dipole correction. Its crystals share one plane lattice, at which each bulk was relaxed along the normal. Each lead's outer planes keep that bulk's spacing, and the upper ones move as one block. The rest was relaxed with 16 k-points in the plane and 0.2 eV of Gaussian smearing, without spin.", "search": "The learned potentials PET-MAD-XS and PET-MAD proposed forms, in 855 relaxations and short anneals. Those varied each crystal's translation and twin, and the number of each lead's atoms at its face (by whole formula units), which come from or go to its bulk. The first, independent searches ended 0.00 and 0.02 J/m² over PET-MAD's lowest, and others went on from their forms, so a lower one may well exist. r²SCAN relaxed 3 forms, and the lowest that kept both leads' crystals whole is given, whose start PET-MAD had put 0.02 J/m² over its own. The faces, their terminations and orientation, and the repeat were chosen, and not searched. The interfaces were kept sharp, so mixing and reaction weren't tried. A separate search, which let N move, follows the structure.", "resistance": "Landauer transmission at zero bias between two semi-infinite perfect crystals, from plane-wave PAW DFT in our DFT code, in r²SCAN, PBEsol, LAK (the meta-GGA of Lebeda, Aschebrock and Kümmel) and PBEsol+SOC (with spin–orbit coupling), all on one structure. The junction's potential comes from a slab of 229 atoms, with about 15 Å or more of each crystal, k-points that span 38 Å or more, a Gaussian smearing of 0.1 eV and no search for lower electronic states. Each crystal's potential comes from a bulk run of its own. The plane waves fade out smoothly around 510 eV in r²SCAN, 480 eV in PBEsol, 570 eV in LAK and 480 eV in PBEsol+SOC. The conductance per area, G, is averaged over the electrons' energies at 300 K, with the atoms at rest, and is summed over 1,567 inequivalent k-points in r²SCAN, which the program refined. With G₁ and G₂ the perfect crystals' ballistic conductances, the specific resistance is 1/G − (1/G₁ + 1/G₂)/2, a formula that takes the arriving electrons' directions to be randomised. 1 fΩ m² is 10⁻¹⁵ Ω m².", "adhesion": "The work of adhesion parts two materials. A bare lead is left with a perfect, pure face, for which any atoms come from or go to its bulk, and a film stays on its other side. The stack has the same layers from both ends, so only its upper side was parted. Each half keeps the stack's plane lattice, and was shaken and relaxed by r²SCAN, with no search for reconstructions. The energies are single points with 28 k-points and 0.15 eV of smearing, extrapolated to none, each with a search for lower electronic states, which tries other magnetic orders in r²SCAN only. PBEsol and RPBE use r²SCAN's structures, scaled evenly to their own mean volume of the two leads."}, "checks_and_errors": {"resistance": "This method missed its lab check. On sharp joins of 27 pairs of elemental metals, the main method differed from the resistances measured in cold, mostly sputtered multilayers by a factor of 1.8 on average, with 16 too high, and several off by over threefold. A magnet counted by a quarter of the sum of its two spins' resistances. Without the 4 pairs that mix most in those samples the mean factor was 1.6. Where two pairs' measurements differ by over 75%, it ordered them rightly 83% of the time. Through a layer of h-BN it was many orders of magnitude under the one measurement, whose transferred sheet may not have been in clean contact. We found no usable measurement for a conducting liner, a residue or a compound's join. As a second code, SIESTA with TBtrans repeated 88 of our smaller junctions in PBEsol, on the same structures and by the same formula. Of those, 53 had a liner or residue, and 81 were drawn at random. It gave no result on 2 more. It hadn't finished 2 more. Our DFT code's whole resistance differed from SIESTA's by a median 1.9%, and by at most 17%.", "adhesion": "Works of adhesion missed our lab check, on 12 similar pairs, nearly all with Cu. Clean cells at 0 K differed from the measurements, most of which were made hot, by 99% of their size on average (10 too high).", "our_tests_of_these_stacks": "In 12 stacks, longer leads with refined k-points moved the resistance by under 4%, but by 9% through graphene. In eight, denser k-points moved the work by under 1%. Relaxing 4 Å more of each lead moved the work by up to 3%, and the resistance by up to 4% in six joins and by 5, 9 and 21% through three crystalline films. In 11 such stacks drawn at random, a search of twice the effort from another seed found a form over 0.01 J/m² lower once, by 0.08 J/m². The match matters more: Mo(001) | TiN(001) | Mo(001) had about three times the resistance and twice the adhesion with Mo[100] along TiN[110], atom for atom, as with their cube axes aligned, at 8:9 cells. ", "limits": "The film has no vacancies or grain boundaries, and its atoms are at rest, so it lacks a real film's own resistivity, and its resistance needn't rise with its thickness. A real liner is often amorphous, off its formula or oxidised. A small repeat has no widely spaced misfit dislocations, and fixes the crystals' orientation and strain. The given work keeps TaN's Ta face ideal, both in the stack and bare, though the bare face is only a local minimum. "}, "layers_in_r²SCAN": {"lower WSi2": {"crystal": "C11b", "surface_cells": 3, "principal_strains_in_the_plane_percent": [1.8, 1.5], "strain_along_the_normal_percent": -0.5}, "TaN": {"crystal": "rock salt", "surface_cells": 7, "principal_strains_in_the_plane_percent": [-2.9, -3.4], "height_from_its_lowest_atom_to_its_highest_A": 8.31, "mean_and_largest_distance_of_an_atom_from_its_crystal's_site_A": [0.14, 0.24], "least_angle_between_its_closest_rows_of_metal_or_Si_atoms_and_those_of_the_crystal_below_deg": 19}, "upper WSi2": {"crystal": "C11b", "surface_cells": 3, "principal_strains_in_the_plane_percent": [1.8, 1.5], "strain_along_the_normal_percent": -0.5, "least_angle_between_its_closest_rows_of_metal_or_Si_atoms_and_those_of_the_crystal_below_deg": 19}, "atoms_added_to_the_lower_and_the_upper_lead's_perfect_face": [0, 0]}, "resistance": {"by_method": {"r²SCAN": {"specific_resistance_fOhm_m2": 15.6, "conductance_per_fOhm_m2": 0.04319, "perfect_crystal's_ballistic_conductance_per_fOhm_m2": 0.133, "percent_of_channels_reflected": 67.5, "program's_estimate_of_the_k_sum's_error_in_the_conductance_percent": 1.0}, "PBEsol": {"specific_resistance_fOhm_m2": 15.4, "conductance_per_fOhm_m2": 0.04452, "perfect_crystal's_ballistic_conductance_per_fOhm_m2": 0.142, "percent_of_channels_reflected": 68.6, "program's_estimate_of_the_k_sum's_error_in_the_conductance_percent": 1.0}, "LAK": {"specific_resistance_fOhm_m2": 16.0, "conductance_per_fOhm_m2": 0.04218, "perfect_crystal's_ballistic_conductance_per_fOhm_m2": 0.13, "percent_of_channels_reflected": 67.5, "program's_estimate_of_the_k_sum's_error_in_the_conductance_percent": 1.0}, "PBEsol+SOC": {"specific_resistance_fOhm_m2": 15.9, "conductance_per_fOhm_m2": 0.04296, "perfect_crystal's_ballistic_conductance_per_fOhm_m2": 0.136, "percent_of_channels_reflected": 68.4, "program's_estimate_of_the_k_sum's_error_in_the_conductance_percent": 1.0}}, "range_across_methods_as_percent_of_their_mean": 3.7, "what_it_adds_to_a_via_of_10_by_10_nm_in_r²SCAN_ohm": 156}, "adhesion": {"TaN | upper WSi2": {"work_of_adhesion_J_m2": {"r²SCAN": 4.9, "PBEsol": 5.11, "RPBE": 4.29}, "work_functions_of_the_parted_faces_in_r²SCAN_eV": {"lower half": 5.14, "upper half": 4.26}}}, "the_last_work_in_two_codes_by_r²SCAN_on_the_relaxation's_k_points_J_m2": {"VASP": 4.93, "our DFT code": 4.91}, "with_copper_for_comparison": {"Cu(111) | 7 atomic planes of Ta-terminated rock-salt TaN(111) | Cu(111)": {"specific_resistance_fOhm_m2": {"r²SCAN": 2.15, "PBEsol": 2.08, "LAK": 2.22}, "least_work_of_adhesion_J_m2": {"r²SCAN": 4.02, "PBEsol": 4.27, "RPBE": 3.26}, "notes": ["These values are for the TaN's ideal Ta face. The lowest form that we found with N moved out from beneath such a face (2 N at the lower face and 2 N at the upper face, where each plane has 9 sites) is 0.63 J/m² lower in r²SCAN (8% of the two interfaces' summed works). Its resistance in fΩ m² is 3.26 in r²SCAN, 3.02 in PBEsol and 3.39 in LAK. Parting that form where it has such N takes 3.08 and 3.06 J/m² in r²SCAN, counted to bare TaN that keeps the moved N, and not to the ideal bare face, which mostly lies higher. That form also has the other twin and another number of atoms at a conductor's face."]}}, "bonds_and_charges_in_r²SCAN": {"lower WSi2 | TaN": {"spacing_of_the_two_first_layers_A": 2.34, "their_ranges_of_heights_A": [0.45, 0.21], "pairs_of_the_two_materials": {"Si-N": {"shortest_A": 3.62}, "Si-Ta": {"shortest_A": 2.48, "within_3.07_A": {"per_nm2": 21.8, "mean_A": 2.74}}, "W-N": {"shortest_A": 3.76}, "W-Ta": {"shortest_A": 2.68, "within_3.48_A": {"per_nm2": 16.4, "mean_A": 3.07}}}, "atoms_at_the_interface": {"lower WSi2": {"Si": {"atoms": 6, "mean_bader_charge_e": -0.31}, "W": {"atoms": 3, "mean_bader_charge_e": -0.1}}, "TaN": {"Ta": {"atoms": 7, "mean_bader_charge_e": 1.18}}}}, "TaN | upper WSi2": {"spacing_of_the_two_first_layers_A": 2.34, "their_ranges_of_heights_A": [0.24, 0.47], "pairs_of_the_two_materials": {"N-Si": {"shortest_A": 3.7}, "N-W": {"shortest_A": 3.74}, "Ta-Si": {"shortest_A": 2.47, "within_3.07_A": {"per_nm2": 23.7, "mean_A": 2.76}}, "Ta-W": {"shortest_A": 2.69, "within_3.48_A": {"per_nm2": 16.4, "mean_A": 3.06}}}, "atoms_at_the_interface": {"TaN": {"Ta": {"atoms": 7, "mean_bader_charge_e": 1.19}}, "upper WSi2": {"W": {"atoms": 3, "mean_bader_charge_e": -0.09}, "Si": {"atoms": 6, "mean_bader_charge_e": -0.32}}}}, "the leads' deeper relaxed planes": {"lower WSi2": {"Si": {"atoms": 12, "mean_bader_charge_e": -0.07}, "W": {"atoms": 6, "mean_bader_charge_e": 0.15}}, "upper WSi2": {"W": {"atoms": 6, "mean_bader_charge_e": 0.15}, "Si": {"atoms": 12, "mean_bader_charge_e": -0.07}}}, "net_bader_charge_e_per_nm2": {"lower WSi2": -3.9, "TaN": 7.8, "upper WSi2": -3.9}}, "notes": ["These values are for the TaN's ideal Ta face. The lowest form that we found with N moved out from beneath such a face (1 N at the lower face and 1 N at the upper face, where each plane has 7 sites) is 0.06 J/m² higher in r²SCAN (0.6% of the two interfaces' summed works). Single points by RPBE put it lower.", "In r²SCAN, PBEsol, LAK and PBEsol+SOC: a crystal has few channels. "], "structure": {"about": "The relaxed slab. Its first 18 atoms and its next 18 are perfect crystal, which the lower and the upper lead continue.", "cell_A": [[7.9443, 0.0, 0.0], [-3.9721, 6.9163, 0.0], [0.0, 0.0, 44.0]], "atoms_A": [["Si", 2.665, 4.611, 8.759], ["Si", -1.307, 2.305, 8.759], ["Si", 2.665, 0.0, 8.759], ["Si", 5.279, 0.0, 8.759], ["Si", 5.279, 4.611, 8.759], ["Si", 1.307, 2.305, 8.759], ["W", 0.0, 4.611, 8.759], ["W", 3.972, 2.305, 8.759], ["W", 0.0, 0.0, 8.759], ["Si", 2.665, 2.305, 6.5], ["Si", 6.637, 0.0, 6.5], ["Si", -1.307, 4.611, 6.5], ["Si", 1.307, 4.611, 6.5], ["Si", 5.279, 2.305, 6.5], ["Si", 1.307, 0.0, 6.5], ["W", 0.0, 2.305, 6.5], ["W", 3.972, 0.0, 6.5], ["W", 3.972, 4.611, 6.5], ["W", 1.693, 4.765, 35.019], ["W", 1.693, 0.155, 35.019], ["W", 5.665, 2.46, 35.019], ["Si", 0.386, 2.46, 35.019], ["Si", 4.358, 4.765, 35.019], ["Si", 4.358, 0.155, 35.019], ["Si", -0.972, 4.765, 35.019], ["Si", 6.972, 0.155, 35.019], ["Si", 3.0, 2.46, 35.019], ["W", 1.693, 2.46, 37.278], ["W", -2.279, 4.765, 37.278], ["W", 5.665, 0.155, 37.278], ["Si", 0.386, 0.155, 37.278], ["Si", 4.358, 2.46, 37.278], ["Si", 0.386, 4.765, 37.278], ["Si", -0.972, 2.46, 37.278], ["Si", 3.0, 4.765, 37.278], ["Si", 3.0, 0.155, 37.278], ["Si", -1.274, 4.748, 15.563], ["Si", 2.567, 2.323, 15.545], ["Si", 2.718, 6.782, 15.593], ["Si", 1.356, 0.019, 15.273], ["Si", 1.306, 4.592, 15.728], ["Si", 5.274, 2.291, 15.62], ["W", 4.02, 4.572, 15.499], ["W", -0.049, 2.272, 15.506], ["W", 3.948, 0.07, 15.49], ["Si", -1.328, 2.305, 13.303], ["Si", 2.688, 0.018, 13.209], ["Si", 2.648, 4.598, 13.301], ["Si", -2.645, 4.607, 13.276], ["Si", 1.3, 2.32, 13.276], ["Si", 5.297, -0.006, 13.298], ["W", 3.981, 2.317, 13.269], ["W", 3.947, 6.905, 13.247], ["W", 0.003, 4.614, 13.294], ["Si", 6.625, 0.002, 10.998], ["Si", -1.303, 4.605, 11.024], ["Si", 2.664, 2.311, 11.016], ["Si", 5.283, 2.311, 11.022], ["Si", 1.306, -0.002, 11.0], ["Si", 1.309, 4.609, 11.019], ["W", 3.979, -0.002, 11.008], ["W", 3.971, 4.615, 11.017], ["W", -0.002, 2.304, 11.014], ["Ta", 1.174, 0.033, 17.748], ["Ta", 6.362, 1.001, 17.869], ["Ta", 3.569, 2.044, 17.877], ["Ta", 0.778, 2.984, 17.956], ["Ta", -2.05, 3.874, 17.812], ["Ta", 2.963, 4.993, 17.95], ["Ta", 0.15, 5.855, 17.909], ["N", 1.899, 1.587, 19.205], ["N", -0.935, 2.587, 19.318], ["N", 4.134, 3.703, 19.158], ["N", 1.306, 4.566, 19.39], ["N", -1.622, 5.661, 19.05], ["N", 3.551, 6.59, 19.312], ["N", 4.659, 0.657, 19.169], ["Ta", 3.05, 0.233, 20.601], ["Ta", 0.319, 1.245, 20.61], ["Ta", 5.131, 2.364, 20.587], ["Ta", 2.553, 3.19, 20.623], ["Ta", -0.545, 4.377, 20.57], ["Ta", 4.848, 5.182, 20.564], ["Ta", 1.691, 6.286, 20.586], ["N", 3.602, 1.765, 22.07], ["N", 0.68, 3.01, 21.736], ["N", -2.097, 3.782, 22.034], ["N", 3.004, 4.989, 21.729], ["N", 0.171, 5.803, 22.065], ["N", -2.676, 6.84, 21.96], ["N", 6.43, 1.005, 21.71], ["Ta", 4.905, 0.518, 23.249], ["Ta", 1.755, 1.65, 23.196], ["Ta", -0.855, 2.409, 23.212], ["Ta", 3.992, 3.571, 23.163], ["Ta", 1.432, 4.418, 23.199], ["Ta", -1.603, 5.497, 23.18], ["Ta", 3.469, 6.527, 23.201], ["N", 5.243, 2.196, 24.485], ["N", 2.51, 3.144, 24.666], ["N", -0.424, 4.209, 24.438], ["N", 4.658, 5.147, 24.545], ["N", 1.89, 6.018, 24.656], ["N", 3.027, 0.223, 24.432], ["N", 0.283, 1.13, 24.629], ["Ta", 6.488, 0.831, 25.81], ["Ta", 3.575, 1.736, 25.954], ["Ta", 0.723, 2.906, 25.815], ["Ta", -2.114, 3.752, 25.845], ["Ta", 3.017, 4.781, 26.053], ["Ta", 0.125, 5.817, 25.927], ["Ta", -2.578, 6.74, 25.928], ["W", -2.304, 4.825, 28.304], ["W", 5.621, 0.103, 28.276], ["W", 1.751, 2.427, 28.254], ["Si", 4.407, 2.611, 28.2], ["Si", 0.426, 4.626, 28.183], ["Si", 0.281, 0.158, 28.202], ["Si", 3.047, 4.784, 28.526], ["Si", 2.992, 0.133, 28.172], ["Si", -0.977, 2.445, 28.053], ["W", 5.663, 2.454, 30.473], ["W", 1.665, 4.756, 30.533], ["W", 1.7, 0.169, 30.508], ["Si", 4.336, 0.152, 30.484], ["Si", 0.371, 2.446, 30.474], ["Si", 4.383, 4.784, 30.569], ["Si", 3.015, 2.455, 30.502], ["Si", -0.951, 4.755, 30.485], ["Si", 6.97, 0.168, 30.501], ["W", 5.663, 0.154, 32.763], ["W", 1.691, 2.464, 32.759], ["W", -2.273, 4.762, 32.767], ["Si", 0.373, 4.767, 32.785], ["Si", 0.384, 0.16, 32.762], ["Si", 4.361, 2.454, 32.756], ["Si", 3.003, 0.161, 32.756], ["Si", -0.971, 2.457, 32.759], ["Si", 2.998, 4.764, 32.778]]}, "forms_with_N_moved_into_an_interface": {"method": "A separate search moved N from the plane just beneath either Ta face into the interface, and left vacancies. An N counts as moved if it ends beyond the outer Ta plane's mean height. In 270 relaxations, the learned potentials PET-MAD-XS and PET-MAD varied how many moved, their places and the crystals' translation. r²SCAN relaxed their lowest form for 3 counts of moved N. The share between the two faces is the potentials' choice, and an energy covers both. N wasn't taken from deeper planes or dissolved in a neighbour, so a lower form may well exist, and no barrier was calculated. The single points, transmissions and partings are made as for the given form, and the last two only where this one is lower.", "r²SCAN_energy_over_the_lowest_ideal_form_on_the_relaxations'_k_points_J_m2": {"1 N at the lower face and 0 at the upper": 0.06, "1 N at the lower face and 1 at the upper": 0.05, "2 N at the lower face and 1 at the upper": 0.19}, "the_lowest": {"form": "At lower WSi2 | TaN, 1 N, for a plane's 7, lies 1.0 Å beyond the mean height of the TaN's outer Ta plane, and 1.9 Å from the nearest atom (Si) of the other material. At TaN | upper WSi2, 1 N, for a plane's 7, lies 1.0 Å beyond the mean height of the TaN's outer Ta plane, and 1.9 Å from the nearest atom (Si) of the other material.", "single_point_energy_over_the_given_form_J_m2": {"r²SCAN": 0.06, "PBEsol": -0.01, "RPBE": -0.03}}}, "run_times": ["r²SCAN relaxation of a bulk crystal, in our DFT code (3 atoms): 10 s on 16 vCPUs (AMD EPYC).", "r²SCAN relaxation of a bulk crystal, in our DFT code (2 atoms): 6 s on 8 vCPUs (AMD EPYC).", "r²SCAN relaxation of the bulk crystals on their common plane lattice, in our DFT code (2 atoms): 132 s on 16 vCPUs (Intel Xeon 6975P-C).", "search for the stack's forms with the learned potentials PET-MAD-XS and PET-MAD, 4 runs (139 atoms): 730 to 1,333 s each on 16 vCPUs (AMD EPYC, Intel Xeon).", "r²SCAN relaxation of the stack, in our DFT code, 3 runs (139 atoms): 1,730 to 1,934 s each on 16 vCPUs (Intel Xeon 6975P-C).", "r²SCAN single point, in our DFT code, 2 runs (94 to 139 atoms): 1,432 to 1,686 s each on 32 vCPUs (Intel Xeon).", "r²SCAN relaxation of one of the parted halves, in our DFT code, 2 runs (45 to 94 atoms): 40 to 851 s each on 16 vCPUs (AMD EPYC 9R45, Intel Xeon).", "r²SCAN single point, in our DFT code, in which at least one calculation stopped for want of memory: 422 s on 16 vCPUs (AMD EPYC).", "PBEsol relaxation of a bulk crystal, in our DFT code (3 atoms): 25 s on 16 vCPUs (AMD EPYC).", "PBEsol single point, in our DFT code, in which at least one calculation stopped for want of memory: 321 s on 16 vCPUs (Intel Xeon 6975P-C).", "PBEsol single point, in our DFT code, 2 runs (94 to 139 atoms): 31 to 41 s each on one H100.", "RPBE relaxation of a bulk crystal, in our DFT code (3 atoms): 16 s on 16 vCPUs (AMD EPYC).", "RPBE single point, in our DFT code, in which at least one calculation stopped for want of memory: 306 s on 16 vCPUs (Intel Xeon 6975P-C).", "RPBE single point, in our DFT code, 2 runs (94 to 139 atoms): 39 to 43 s each on one H100.", "r²SCAN single point, in our DFT code (45 atoms): 796 s on 16 vCPUs (Intel Xeon).", "PBEsol single point, in our DFT code (45 atoms): 133 s on 16 vCPUs (AMD EPYC).", "RPBE single point, in our DFT code (45 atoms): 341 s on 16 vCPUs (AMD EPYC 9755).", "PBEsol single point, in our DFT code (139 atoms): 701 s on 32 vCPUs (Intel Xeon).", "RPBE single point, in our DFT code (139 atoms): 783 s on 32 vCPUs (AMD EPYC).", "r²SCAN transmission in our DFT code, 2 runs (229 atoms): 93 to 690 s each on one H100.", "PBEsol transmission in our DFT code, 2 runs (229 atoms): 85 to 563 s each on one H100.", "LAK transmission in our DFT code, 2 runs (229 atoms): 112 to 747 s each on one H100.", "PBEsol+SOC transmission in our DFT code, 2 runs (229 atoms): 549 to 3,197 s each on one H100.", "search for forms with N moved into an interface with the learned potentials PET-MAD-XS and PET-MAD (139 atoms): 460 s on 16 vCPUs (Intel Xeon).", "r²SCAN relaxation of the stack, in our DFT code, 3 runs (139 atoms): 44 to 47 s each on one H100.", "r²SCAN single point, in our DFT code (139 atoms): 83 s on one H100."]}